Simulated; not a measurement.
{"formula": "Mn3Fe", "space_group": "Immm", "property": "plasma frequency and Fermi velocity", "method": {"name": "r²SCAN", "program": "The DFT code and BoltzTraP2 26.3.1", "known_error": "In our tests on 28 metals, its plasma frequencies missed the measured ones by 13% in the median and were mostly too high, most of all in the magnets Fe and FeSn, at 1.7 and 2.6 times the measured."}, "notes": ["BoltzTraP2 interpolated the bands from 855 irreducible k-points. The sums over the Fermi surface are at 300 K, without spin–orbit coupling. The plasma frequency is Drude's, unscreened. All electrons are taken to have one mean free path λ, which isn't calculated. Correlations that make electrons heavier are left out.", "These are the figures of the magnetic order that is given, and can change much with that order.", "The remaining notes are on the crystal's structure and ground state.", "r²SCAN puts the magnetic metals Cr, Fe and Co too low in energy beside many of their compounds, so one that has been made can seem unstable, most of all where that element is among its competing phases.", "A non-collinear magnetic order, of which none was calculated, may be lower.", "r²SCAN can give a metal moments that are too large, or that the real one lacks, and can choose the wrong order.", "r²SCAN's large moments on Mn made several metals' volumes over 5% too large in our tests."], "structure": {"cell": {"a": 3.236, "b": 3.94, "c": 7.896}, "sites": [["Mn", "2a", 0, 0, 0], ["Mn", "4j", 0.5, 0, 0.2517], ["Fe", "2c", 0.5, 0.5, 0]], "relaxed_in": "r²SCAN", "starting_structure": "a calculated one from the Alexandria database"}, "values": {"plasma_frequency_eV": 2.95, "rms_fermi_velocity_1e5_m_per_s": 2.35, "resistivity_times_mean_free_path_1e-16_ohm_m2": 15.1, "lowest_plasma_frequency_eV": 2.53, "highest_plasma_frequency_eV": 3.62, "resistivity_times_mean_free_path_along_best_axis_1e-16_ohm_m2": 10.8, "resistivity_times_mean_free_path_along_worst_axis_1e-16_ohm_m2": 20.1}, "ground_state": {"method": "r²SCAN", "program": "dft", "energy_above_hull_meV_per_atom": 47, "magnetic_order": "antiferromagnetic"}, "notes_on_the_results": {"notes": ["The plasma frequency is 3.62 eV along a, 2.58 along b and 2.53 along c, with a root mean square of 2.95. On their own k-mesh, these sums have 0.76 states per eV and atom at the Fermi level.", "The resistivity times λ is 10.8 × 10⁻¹⁶ Ω m² along a, 17.8 along b and 20.1 along c, with a harmonic mean of 15.1.", "The remaining notes are on the crystal's structure and ground state.", "The crystal's relaxation began in space group I4/mmm with 4 atoms in the primitive cell, and didn't keep that symmetry."]}, "run_times": {"this_property": ["r²SCAN single point with band energies, 6 runs (8 atoms, 1,944 k-points, spin-polarised): from 21 s (bands at 132 k-points) to 43 s (bands at 427 k-points) on 16 vCPUs (AMD EPYC), summing to 3.1 min.", "BoltzTraP2, band interpolation and Boltzmann transport, 3 runs (8 atoms, 16 bands): from 6 s (132 irreducible k-points) to 7 s (855 irreducible k-points) on 4 vCPUs (AMD EPYC), summing to 19 s.", "Together these used 50 vCPU-minutes."]}}